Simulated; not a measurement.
{"formula": "RbTlPdBr4", "space_group": "Pmmm", "property": "electric field gradients and quadrupole couplings", "method": {"name": "r²SCAN+rVV10", "program": "dft", "known_error": "In our tests on 74 crystals, 83 quadrupole couplings of various elements lay typically 10% from the measured ones, and within 25% four times in five, though small ones can be far off."}, "notes": ["The gradients are for atoms at rest. Vzz is the tensor's principal value of largest size. A coupling is the size of eQVzz/h, for the isotope's tabulated quadrupole moment Q (Stone, IAEA, INDC(NDS)-0833, 2021).", "Spin–orbit coupling is left out, which can move the gradients at and beside Tl. In our tests it moved some heavy elements' by next to nothing, and Bi's in Bi₂Se₃ by over half.", "We haven't compared a gradient at Tl with measurement, so the known error doesn't cover it.", "The remaining notes are on the crystal's structure and ground state.", "In our tests on compounds of Rh, Ir, Pd, Pt or Au with oxygen or a halogen, the gap in r²SCAN+rVV10 was typically 30 to 50% narrower than HSE06's, which may itself be too wide."], "values": {"sites": {"Rb": {"Vzz_1e21_V_per_m2": 1.15, "asymmetry": 0.12, "isotope": "87Rb", "quadrupole_coupling_size_MHz": 3.7, "highest_NQR_line_MHz": 1.86}, "Tl": {"Vzz_1e21_V_per_m2": -3.7, "asymmetry": 0.6}, "Pd": {"Vzz_1e21_V_per_m2": null}, "Br": {"Vzz_1e21_V_per_m2": 35.0, "asymmetry": 0.12, "Vzz_axis": "towards a neighbouring Pd", "isotope": "79Br", "quadrupole_coupling_size_MHz": 261, "highest_NQR_line_MHz": 131}}}, "structure": {"cell": {"a": 4.358, "b": 7.386, "c": 7.533}, "sites": [["Rb", "1a", 0, 0, 0], ["Tl", "1g", 0, 0.5, 0.5], ["Pd", "1d", 0.5, 0, 0.5], ["Br", "4v", 0.5, 0.236, 0.2704]], "relaxed_in": "r²SCAN+rVV10", "starting_structure": "a calculated one from the Open Quantum Materials Database"}, "ground_state": {"method": "r²SCAN+rVV10", "program": "dft", "energy_above_hull_meV_per_atom": 15, "magnetic_order": "none"}, "notes_on_the_results": {"notes": ["In 10²¹ V/m², Vzz comes out as −18.5 (asymmetry 0.02) at Pd. That isn't given as a value, since it's what is left of large parts that cancel, on which our codes have disagreed.", "Among the atoms of Br, Vzz lies along 2 different directions.", "By Löwdin's projections, Br's p orbital along the axis of Vzz holds 1.61 electrons, and the two across it 1.90 each on average. These counts move charge from anions to cations, so they compare only between sites with like neighbours, and to about 0.03 electron. In our tests such counts followed large changes of a gradient, but not always those of about 10%."]}, "run_times": {"this_property": ["r²SCAN+rVV10 single point with electric field gradients (7 atoms, 160 k-points): 23 s on 4 vCPUs (Intel Xeon).", "r²SCAN+rVV10 single point (7 atoms, 160 k-points): 29 s on 4 vCPUs (Intel Xeon).", "Together these used 3.5 vCPU-minutes."]}}